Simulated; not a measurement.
{"material": "amorphous Ge₁₇In₁₁Te₄₆Se₂₆", "family": "selector and phase-change alloys", "design": {"base": "Te", "second": "Se", "second_percent": 26, "third": "Ge", "third_percent": 17, "fourth": "In", "fourth_percent": 11}, "nominal_atomic_percent": {"Ge": 17.0, "In": 11.0, "Se": 26.0, "Te": 46.0}, "method": "One cell of this glass, which learned potentials quenched from the melt and DFT then relaxed. One cell's values scatter about the glass's. The melts were cooled under a load, which was chosen to bring six trial glasses near their measured densities. So fast a quench leaves more disorder than a real glass has, and the composition may really crystallise or unmix. VASP then calculated the cells in r²SCAN+rVV10 at one k-point, without spin. A cell counts as relaxed if no force is over 0.15 eV/Å. A learned potential proposes how the ions follow a strain or a field, and directions in which it slides are pinned. That can leave one cell's modulus a fifth too high. The moduli are Voigt's averages, an upper bound. Neighbours are counted within 0.4 Å of the sum of their covalent radii but not across four-membered rings, and their means are over the atoms. The mean bond length averages each kind of bond's median. The formation energy is from the elements' crystals and molecules, whose runs had their own cutoff and k-meshes, with no correction. The electrons' responses are plain r²SCAN's. The spectrum is of independent electrons on a finer mesh, with the empty bands raised by HSE06's shift. Tauc's line is fitted where α is 100,000 to 400,000 per cm. The index is at 1550 nm, from that spectrum alone. The index leaves out the defects' absorption, below the Tauc gap or under 0.25 eV in r²SCAN. A nearly gapless cell's index can be a fifth from the others'.", "check_against_measurements": {"summary": "Against measurements on chalcogenide films and glasses, this method's mean error, and its root-mean-square error in a change, were: density 3% low and 4% (32 cases, and 1 with no value); Young's modulus 14% low and 20% (32 cases); index 7% high and 11% (18 cases); dielectric constant κ 4% high and 24% (8 cases, and 2 with no value); Tauc gap 22% low and 29% (27 cases). Over amorphous materials of all sorts, they were 1% high and 2% for 50 bond lengths, and 1% high and 13% for 53 coordination numbers. Between like materials the Tauc gap did no better than predicting no change. There were too few cases to judge dielectric constant κ. No formation energy or thermal conductivity was compared.", "properties": {"density": {"bar": "met", "least_change_taken_as_resolved": "10%"}, "Young's modulus": {"bar": "missed, with an error in a change of 20%, against a bar of 13% and 44% for predicting no change", "least_change_taken_as_resolved": "22%"}, "refractive index": {"bar": "missed, with an error in a change of 11%, against a bar of 3.5% and 22% for predicting no change", "least_change_taken_as_resolved": "13%"}, "mean bond length": {"bar": "missed, with an error in a change of 2.7% among films, against a bar of 2% and 22% for predicting no change", "least_change_taken_as_resolved": "4%"}, "mean coordination number": {"bar": "missed, with an error in a change of 13% (15% among films), against a bar of 10% and 69% for predicting no change", "least_change_taken_as_resolved": "17%"}}, "failed": {"Tauc gap, between like materials": "an error in a change of 29%, against a bar of 9% and 24% for predicting no change"}}, "atoms_in_the_cell": {"Ge": 17, "In": 10, "Se": 26, "Te": 45}, "density_g_per_cm3": 5.353, "youngs_modulus_gpa": 21.025, "mean_coordination": 2.857, "mean_bond_length_angstrom": 2.664, "formation_energy_ev_per_atom": -0.134, "refractive_index": 3.95, "tauc_gap_ev": 0.677, "bulk_modulus_gpa": 16.887, "shear_modulus_gpa": 8.133, "hse06_gap_between_levels_at_gamma_ev": 0.754, "failures": ["It gave no response to a field. Its Born charges missed their sum rule by over 0.1 e an atom, as a stalled run's can, and it is left out."], "structure_from_the_learned_potential": {"cubic_cell_side_angstrom": 14.59, "positions_angstrom": {"Ge": [[5.111, 5.891, 8.247], [11.123, 3.514, 3.852], [2.829, 7.733, 0.787], [5.298, 14.444, 7.078], [11.712, 13.348, 2.937], [14.489, 0.574, 12.533], [13.939, 7.139, 0.916], [13.083, 0.299, 9.573], [6.406, 8.54, 1.013], [5.178, 1.599, 13.266], [1.647, 8.567, 6.524], [12.82, 1.468, 1.047], [5.948, 14.301, 4.544], [12.542, 3.662, 7.573], [7.608, 14.243, 13.366], [10.206, 7.785, 0.791], [1.577, 11.883, 5.217]], "In": [[2.383, 7.749, 10.107], [14.478, 1.055, 4.793], [3.596, 2.544, 4.542], [7.155, 1.861, 10.032], [7.302, 12.09, 2.0], [0.361, 9.451, 3.092], [7.684, 12.685, 9.362], [4.746, 10.214, 8.462], [1.366, 5.107, 6.641], [3.698, 10.924, 2.718]], "Se": [[10.371, 12.618, 8.758], [13.296, 2.873, 2.965], [0.122, 2.723, 6.979], [8.102, 13.149, 4.402], [1.078, 5.432, 0.825], [2.84, 8.425, 3.231], [1.167, 12.012, 2.841], [12.672, 13.766, 5.026], [2.013, 9.904, 8.64], [14.379, 7.048, 7.205], [13.18, 13.724, 1.123], [8.659, 0.05, 11.252], [13.327, 7.414, 3.155], [10.558, 1.782, 0.483], [7.321, 9.664, 2.873], [0.531, 9.138, 0.364], [7.52, 0.5, 7.775], [3.825, 11.265, 5.42], [4.921, 2.563, 11.127], [14.377, 2.352, 14.134], [14.515, 10.216, 5.734], [7.059, 10.921, 7.392], [7.677, 11.035, 11.481], [2.873, 5.339, 8.968], [7.336, 1.824, 14.278], [8.916, 12.709, 0.028]], "Te": [[9.438, 0.329, 2.49], [5.384, 6.281, 1.949], [3.72, 3.085, 0.23], [12.205, 14.102, 11.913], [13.673, 12.722, 8.19], [8.861, 9.366, 10.026], [10.96, 8.725, 7.121], [11.059, 8.626, 11.48], [7.885, 8.156, 6.75], [10.346, 11.324, 6.59], [12.996, 5.365, 9.531], [9.491, 4.47, 2.057], [12.891, 9.751, 9.678], [0.186, 7.309, 11.764], [2.723, 5.147, 4.3], [9.885, 1.582, 4.998], [4.98, 7.861, 6.558], [8.57, 4.249, 9.546], [1.629, 13.531, 13.595], [11.986, 5.255, 5.552], [6.145, 3.937, 6.877], [4.845, 8.755, 11.03], [11.531, 10.757, 3.099], [11.947, 6.216, 14.163], [2.01, 0.804, 3.074], [3.667, 1.89, 7.343], [9.33, 6.966, 3.166], [6.3, 2.194, 3.88], [1.335, 13.817, 6.961], [0.645, 1.618, 10.265], [14.016, 10.68, 12.078], [9.627, 4.36, 12.117], [4.676, 13.09, 9.292], [6.457, 6.441, 10.404], [8.096, 7.755, 13.751], [1.721, 12.002, 11.293], [5.088, 13.569, 13.118], [8.422, 5.416, 6.091], [4.911, 13.547, 2.19], [12.18, 3.591, 11.465], [4.571, 10.105, 0.035], [11.184, 1.515, 8.192], [5.596, 5.076, 14.058], [1.579, 5.178, 12.862], [11.232, 10.159, 0.411]]}}, "structure_relaxed_by_dft": {"cubic_cell_side_angstrom": 14.67, "positions_angstrom": {"Ge": [[5.165, 5.804, 8.336], [11.295, 3.644, 3.822], [2.7, 7.748, 0.804], [5.382, 14.405, 7.092], [11.843, 13.482, 2.997], [14.654, 0.393, 12.658], [13.795, 7.242, 0.86], [13.295, 0.133, 9.558], [6.209, 8.581, 1.089], [5.187, 1.651, 13.185], [1.868, 8.8, 6.42], [12.962, 1.58, 1.086], [6.021, 14.36, 4.469], [12.664, 3.578, 7.66], [7.698, 14.387, 13.404], [10.039, 7.995, 1.134], [1.616, 11.965, 5.132]], "In": [[2.023, 7.642, 9.649], [14.616, 1.057, 4.838], [3.667, 2.547, 4.524], [7.243, 1.722, 10.008], [7.379, 12.171, 1.954], [0.312, 9.524, 3.058], [7.787, 12.662, 9.469], [4.759, 10.252, 8.728], [1.504, 5.006, 6.774], [3.754, 10.951, 2.72]], "Se": [[10.405, 12.602, 8.843], [13.488, 2.997, 2.985], [0.178, 2.67, 7.103], [8.204, 13.242, 4.307], [0.728, 5.41, 0.688], [2.783, 8.472, 3.246], [1.194, 12.078, 2.768], [12.736, 13.913, 5.123], [2.072, 10.133, 8.59], [0.207, 7.144, 7.51], [13.329, 13.923, 1.208], [8.814, 0.053, 11.312], [13.304, 7.48, 3.139], [10.697, 1.987, 0.589], [7.018, 9.792, 2.963], [0.463, 9.172, 0.336], [7.63, 0.376, 7.741], [3.86, 11.313, 5.397], [4.905, 2.353, 10.961], [14.456, 2.311, 14.091], [14.628, 10.297, 5.689], [6.936, 10.958, 7.446], [7.608, 11.111, 11.634], [2.959, 5.108, 9.069], [7.327, 1.932, 14.219], [9.03, 12.884, 0.034]], "Te": [[9.564, 0.419, 2.492], [5.292, 6.276, 2.016], [3.694, 3.297, 14.589], [12.518, 13.765, 11.867], [13.996, 12.684, 8.21], [8.772, 9.216, 10.462], [11.132, 8.868, 7.091], [11.266, 8.761, 11.423], [7.812, 8.355, 7.054], [10.418, 11.525, 6.574], [12.967, 5.329, 9.596], [9.488, 4.699, 2.238], [12.853, 9.695, 9.249], [0.048, 7.588, 11.74], [2.669, 5.125, 4.339], [10.042, 1.705, 4.962], [5.031, 7.839, 6.663], [8.524, 4.205, 9.679], [1.674, 13.439, 13.808], [12.213, 5.227, 5.668], [6.265, 3.966, 6.846], [4.499, 8.507, 11.032], [11.632, 10.889, 3.131], [11.699, 6.564, 14.201], [2.023, 0.878, 3.024], [3.844, 1.87, 7.322], [9.021, 6.869, 3.849], [6.375, 2.202, 3.867], [1.465, 13.926, 6.868], [0.749, 1.444, 10.402], [14.218, 10.624, 11.887], [9.664, 4.505, 12.179], [4.792, 13.217, 9.456], [6.341, 6.36, 10.588], [7.961, 7.921, 13.974], [1.904, 11.973, 11.469], [5.18, 13.65, 13.156], [8.662, 5.501, 6.352], [4.955, 13.615, 2.101], [12.229, 3.662, 11.618], [4.312, 10.039, 14.663], [11.326, 1.44, 8.329], [5.796, 5.219, 14.16], [1.684, 5.613, 12.966], [11.278, 10.323, 0.452]]}}, "run_times": ["melt and quench on a learned NEP in LAMMPS, and an anneal on PET-MAD-S 1.6, 6 runs (98 to 102 atoms): 1,109 to 1,577 s each on 4 vCPUs (AMD EPYC).", "r²SCAN+rVV10 relaxation in VASP, 6 runs (98 to 102 atoms): 630 to 1,327 s each on 16 vCPUs (AMD EPYC, Intel Xeon).", "r²SCAN response to a field in VASP, 4 runs (98 to 102 atoms): 2,803 to 3,778 s each on 16 vCPUs (AMD EPYC, Intel Xeon).", "r²SCAN+rVV10 elastic constants in VASP, 6 runs (98 to 102 atoms): 1,057 to 4,862 s each on 16 vCPUs (AMD EPYC).", "HSE06 levels in VASP, 4 runs (98 to 102 atoms): 203 to 304 s each on 16 vCPUs (AMD EPYC, Intel Xeon).", "r²SCAN optical spectrum in VASP, 4 runs (98 to 102 atoms): 518 to 1,198 s each on 16 vCPUs (AMD EPYC, Intel Xeon).", "r²SCAN+rVV10 force constants in VASP, 3 runs (98 to 102 atoms): 939 to 1,579 s each on 16 vCPUs (AMD EPYC)."]}